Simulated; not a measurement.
{"formula": "La3Ag2In", "space_group": "P4/mmm", "property": "relaxed structure and formation energy", "method": {"name": "r²SCAN", "program": "dft", "known_error": "On alloys and other crystals with few anions or none in our tests, it missed measured formation enthalpies by 0.05 eV per atom and volumes by 1.5% on average. Its competing phases and elements may have used any of our builds. Put on one zero, their energies agreed within 0.13 meV per atom in nine of ten, but about one magnetic run in fifty ended in another state."}, "notes": ["A learned potential took the relaxation's first steps, and DFT finished it. No distortion of lower symmetry was looked for, except any that an order of spins or orbitals brings, so the crystal may be unstable against one.", "The hull is built from a list of measured and predicted phases of these elements, in the same method. Most of those were relaxed by a learned potential and then loosely by DFT, which in a few left the potential's cell as it was.", "In our tests the cohesive energies of 22 transition metals missed by 0.4 eV per atom on average, and a compound carries its elements' errors in proportion.", "The states at the Fermi level are averaged over about 0.1 eV.", "A label such as La1 counts that element's sites, in the structure's order.", "The formation energy is relative to double hcp La, fcc Ag and tetragonal In.", "Our list of phases has no other structure of this formula, so none was compared."], "structure": {"cell": {"a": 3.828, "c": 11.806}, "sites": [["La", "1a", 0, 0, 0], ["La", "2g", 0, 0, 0.3235], ["Ag", "2h", 0.5, 0.5, 0.1596], ["In", "1d", 0.5, 0.5, 0.5]], "relaxed_in": "r²SCAN", "before_relaxation": {"source": "a calculated one from the Alexandria database", "space_group": "P4/mmm", "cell": {"a": 3.805, "c": 12.006}, "sites": [["La", "1a", 0, 0, 0], ["La", "2g", 0, 0, 0.3244], ["Ag", "2h", 0.5, 0.5, 0.1604], ["In", "1d", 0.5, 0.5, 0.5]]}}, "values": {"formation_energy_eV_per_atom": -0.386, "energy_above_hull_meV_per_atom": 17, "cohesive_energy_eV_per_atom": 3.71, "band_gap_eV": 0.0, "states_at_fermi_level_per_eV_per_atom": 0.9, "unenhanced_sommerfeld_coefficient_mJ_per_K2_per_mol_of_atoms": 2.12, "density_g_per_cm3": 7.17, "volume_Å3_per_atom": 28.83, "magnetic_order": "none", "dimensions_of_bonding": 3, "is_polar": false, "nearest_neighbours_Å": {"La–Ag": 3.3, "La–In": 3.42}, "neighbours": {"La1": "8 Ag at 3.30 Å and 6 La (2 at 3.82 and 4 at 3.83 Å)", "La2": "4 Ag at 3.33 Å, 4 In at 3.42 Å and 5 La (1 at 3.82 and 4 at 3.83 Å)", "Ag": "8 La (4 at 3.30 and 4 at 3.33 Å) and 5 Ag (1 at 3.77 and 4 at 3.83 Å)", "In": "8 La at 3.42 Å"}, "shortest_distances_of_other_pairs_Å": {"In–In": 3.83}, "lowest_mixture_of_other_formulas": [{"formula": "La5In3", "space_group": "I4/mcm", "share_of_atoms": 0.444, "formation_energy_eV_per_atom": -0.547, "structure_is_by_analogy": true}, {"formula": "LaAg2", "space_group": "Imma", "share_of_atoms": 0.333, "formation_energy_eV_per_atom": -0.3, "structure_is_from": "the Materials Project"}, {"formula": "LaAg", "space_group": "Pnma", "share_of_atoms": 0.222, "formation_energy_eV_per_atom": -0.268, "structure_is_by_analogy": true}], "energy_above_that_mixture_meV_per_atom": 17}, "notes_on_the_results": {"notes": ["The relaxed crystal is itself among the listed phases, one from Alexandria.", "No lower state came from starting with parallel or opposed spins. The relaxation ended with a net 0.10 μB in its cell of 6 atoms, which counts as only a trace, so the final run had no spin."]}, "run_times": {"relaxation_and_ground_state": ["The learned potential PET-MAD, first guess at the structure, which DFT may not use (6 atoms): 16 s on 4 vCPUs (Intel Xeon).", "r²SCAN single point, 10 runs: from 5 s (6 atoms, 256 k-points, light settings) to 66 s (12 atoms, 128 k-points, spin-polarised, light settings) on 4 vCPUs (AMD EPYC), summing to 3.9 min.", "r²SCAN single point (12 atoms, 128 k-points, spin-polarised, light settings): 15 s on 16 vCPUs (AMD EPYC).", "r²SCAN relaxation, 2 runs (6 atoms, 256 k-points, spin-polarised): 29 s (6 steps) and 38 s (7 steps) on 16 vCPUs (AMD EPYC).", "r²SCAN single point with band energies (6 atoms, 256 k-points, bands at 126 k-points): 19 s on 4 vCPUs (AMD EPYC).", "Together these used 40 vCPU-minutes."]}}